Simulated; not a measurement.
{"formula": "CuFeAlSe4", "space_group": "P4_122", "property": "band gap", "method": {"name": "HSE06, without phonons or spin–orbit coupling", "program": "dft", "known_error": "In our tests HSE06 left no gap in two magnets that are measured to have one of about 1 eV or more."}, "notes": ["The calculation keeps the crystal's symmetry, so it could miss a gap that needs orbitals or charges to order, or atoms to pair.", "The remaining notes are on the crystal's structure and ground state.", "Without a U, r²SCAN can turn an insulating sulfide or selenide with moments into a metal, as r²SCAN did GaV₄S₈ in our tests, though most such metals had no gap in HSE06 either.", "r²SCAN can give a metal moments that are too large, or that the real one lacks, and can choose the wrong order."], "caution": "The crystal's structure or ground state is in some doubt; see the notes after the results.", "values": {"band_gap_eV": 0.0}, "structure": {"cell": {"a": 7.328, "c": 10.274}, "sites": [["Cu", "4c", 0.2465, 0.2465, 0.375], ["Fe", "4a", 0, 0.2478, 0], ["Al", "4b", 0.5, 0.2497, 0], ["Se", "8d", 0.0145, 0.2438, 0.7604], ["Se", "8d", 0.2438, 0.4818, -0.0026]], "relaxed_in": "r²SCAN", "starting_structure": "a calculated one from the Open Quantum Materials Database"}, "ground_state": {"method": "r²SCAN", "program": "dft", "energy_above_hull_meV_per_atom": 56, "band_gap_eV": 0.0, "magnetic_order": "antiferromagnetic"}, "notes_on_the_results": {"notes": ["The remaining notes are on the crystal's structure and ground state.", "In its magnetic order, a distortion strains the crystal by up to 0.3% and shifts atoms by up to 0.02 Å, which is averaged out in the structure that is given."]}, "run_times": {"this_property": ["HSE06 single point with band energies, 2 runs (28 atoms, 3×3×3 k-mesh, bands at 10 k-points, spin-polarised): 7.4 to 9.8 min each on 32 vCPUs (Intel Xeon).", "PBEsol+U single point, 6 runs (28 atoms, 4 k-points, spin-polarised): 39 to 57 s each on 4 vCPUs (Intel Xeon), summing to 4.8 min.", "PBEsol+U search for the lowest filling of the orbitals (28 atoms, 4 k-points, spin-polarised, light settings): 18 min on 4 vCPUs (Intel Xeon).", "Together these used 11 vCPU-hours."]}}